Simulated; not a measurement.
{"formula": "YVO2(SeO3)2", "space_group": "Aem2", "property": "Pockels effect", "method": {"name": "r²SCAN perturbation theory for χ⁽²⁾, the Raman tensors, the Born charges and the vibrations at Γ, in a clamped cell at 0 K and at low optical frequency", "program": "The DFT code, with our own scripts for combining those by Veithen, Gonze and Ghosez's formula", "known_error": "In our tests of χ⁽²⁾, from which the electrons' part follows, on CdTe, ZnGeP₂, GaAs and ZnO, whose gaps in r²SCAN are under 1.5 eV, the largest entries were 1.2, 1.2, 1.35 and 3.2 times those measured with infrared light (ZnO's by Zu et al., arXiv:2304.14532), and a smaller entry was far rougher."}, "notes": ["The electrons' response keeps r²SCAN's own gap, which is about 1.5 eV on its k-mesh, though a mesh can miss the band edges. The electrons' part of r doesn't rest on the vibrations, and is given for its own best directions.", "The remaining notes are on the crystal's structure and ground state.", "The gap in r²SCAN is typically 20 to 30% too narrow, by our tests."], "caution": "Some of these results are doubtful; see the notes after them.", "structure": {"cell": {"a": 10.58, "b": 7.255, "c": 8.055}, "sites": [["Y", "4a", 0, 0, 0], ["V", "4b", 0.5, 0, 0.0095], ["Se", "4c", 0.2021, 0.25, 0.311], ["Se", "4c", 0.2738, 0.25, 0.8523], ["O", "4b", 0.5, 0, 0.2079], ["O", "4c", 0.1229, 0.25, 0.9269], ["O", "4c", 0.1375, 0.25, 0.5093], ["O", "4c", 0.4664, 0.25, 0.4711], ["O", "8d", 0.1122, 0.0697, 0.2433], ["O", "8d", 0.3242, 0.0626, 0.9665]], "relaxed_in": "r²SCAN", "starting_structure": "a measured one from the Crystallography Open Database"}, "values": {"largest_r_pm_per_V": null, "largest_n3r_pm_per_V": null, "largest_n3r_over_the_permittivity_along_the_field_pm_per_V": null, "largest_electrons_part_pm_per_V": 3.47, "refractive_indices_for_light_polarised": {"along a": 2.028, "along b": 2.478, "along c": 1.926}}, "ground_state": {"method": "r²SCAN", "program": "dft", "energy_above_hull_meV_per_atom": 14, "magnetic_order": "none"}, "notes_on_the_results": {"notes": ["No r is given. A vibration at Γ is imaginary, at 415i cm⁻¹, so in r²SCAN the crystal would distort, unless zero-point motion or heat holds it. The ions' response is given only at a minimum. That vibration's kinetic energy is 52% V and 47% O. Moving the atoms along the vibration at 415i cm⁻¹ would lower the space group to Pc."]}, "run_times": {"this_property": ["r²SCAN DFPT Raman tensors and χ⁽²⁾ with their ground state (24 atoms, 75 k-points, further k-points of its own for the field's response): 5.2 min on 16 vCPUs (AMD EPYC).", "r²SCAN DFPT Γ-point phonons, permittivity and Born charges with their ground state (24 atoms, 72 k-points, further k-points of its own for the field's response): 3.1 min on 16 vCPUs (AMD EPYC).", "Together these used 2.2 vCPU-hours."]}}